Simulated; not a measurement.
{"formula": "FePt3", "space_group": "Pm-3m", "property": "relaxed structure and ground state", "method": {"name": "HSEsol", "program": "dft", "in_general": "The crystal is relaxed with density functional theory in a plane-wave PAW code, using HSEsol, a hybrid of PBEsol with a quarter of exact exchange at short range, with spin. DFT starts from a learned potential's guess (PET-MAD or PET-OMat) where that lies near the starting structure, and from the starting structure too where the guess goes far. A few collinear magnetic orders are tried wherever a moment survives, and the relaxation keeps the starting symmetry unless such an order lowers it. All this is at 0 K, for perfectly ordered crystals, without zero-point energy, spin–orbit coupling, a Hubbard U or long-range dispersion forces. Here r²SCAN relaxes each crystal first and searches its magnetic orders. HSEsol then relaxes it again on a coarser k-mesh, and its energy is corrected to the usual mesh by the change that r²SCAN shows between the two. In HSE06, where we tested it, that leaves an error of about 2 meV per atom in an insulator, and up to 20 in a metal. Where both functionals give a crystal no moments and a gap of over 0.15 eV, and r²SCAN shows that the coarser mesh displaces its structure, that is corrected in the same way.", "caveats": ["In a magnetic alloy or element, HSEsol has several states of the d orbitals, and one of lower symmetry may lie below this one. In our tests in HSE06 one did in four of eight such metals, by 0.04 to 0.21 eV per atom.", "HSEsol keeps HSE06's screening length, which HSE06's authors chose partly by its agreement with 13 solids' measured band gaps."]}, "notes": ["HSEsol began from r²SCAN's result, and ran on a coarser k-mesh. Its energy is corrected to the usual mesh by the change that r²SCAN shows between the two, which in a metal leaves it uncertain by 5 to 20 meV per atom."], "structure": {"cell": {"a": 3.861}, "sites": [["Fe", "1a", 0, 0, 0], ["Pt", "3c", 0, 0.5, 0.5]], "relaxed_in": "HSEsol", "starting_structure": "a measured one from the Crystallography Open Database", "before_relaxation": {"space_group": "Pm-3m", "cell": {"a": 3.864}, "sites": [["Fe", "1a", 0, 0, 0], ["Pt", "3c", 0, 0.5, 0.5]]}}, "values": {"volume_Å3_per_atom": 14.39, "density_g_per_cm3": 18.5, "formation_energy_eV_per_atom": -0.429, "band_gap_eV": 0.0, "magnetic_order": "ferromagnetic", "net_spin_moment_μB_per_formula_unit": 5.37, "largest_atomic_spin_moment_μB": 3.83}, "measured": ["Measured at an unlisted temperature: a = 3.864 Å (The Canadian Mineralogist 13, 117, 1975; COD 9013737). The relaxed volume is 0.2% smaller."], "notes_on_the_results": {"notes": ["Relaxed FePt₃: space group Pm-3m, 4 atoms in the primitive cell, 14.39 Å³ per atom, 18.50 g/cm³", "Neighbours: Fe has 12 Pt at 2.73 Å [cuboctahedron]. Pt has 4 Fe at 2.73 Å and 8 Pt at 2.73 Å [cuboctahedron]. The shortest Fe–Fe distance is 3.86 Å.", "Formation energy: −0.429 eV per atom, from ferromagnetic bcc Fe (space group Im-3m) and fcc Pt (space group Fm-3m, ferromagnetic in the lowest state that our search found in HSEsol, unlike the real metal).", "Magnetism: ferromagnetic, with a net moment of 5.37 μB per formula unit (μ₀M = 1.088 T). The moments within atomic spheres, whose radii are about 0.4 of each atom's shortest bond and so grow with it, are Fe 3.83, Pt 0.57 μB. r²SCAN puts a state with other moments lower, but this is the lowest that HSEsol reached. In r²SCAN itself, the best order with opposed spins lies 36 meV per Fe below parallel spins.", "A second start, with a U on the open shells, didn't converge in at least one of the states that were compared. So a lower state may have been missed, which can lie 0.2 eV per atom below this one. In a magnetic alloy or element, HSEsol has several states of the d orbitals, and one of lower symmetry may lie below this one. In our tests in HSE06 one did in four of eight such metals, by 0.04 to 0.21 eV per atom.", "r²SCAN had relaxed the crystal to 14.65 Å³ per atom.", "Band gap (HSEsol): none, so it is a metal."]}, "run_times": {"this_calculation": ["r²SCAN single point, 14 runs: from 4 s (4 atoms, 432 k-points, spin-polarised) to 14 s (8 atoms, 810 k-points, spin-polarised) on 4 vCPUs, summing to 2.0 min.", "r²SCAN single point, 3 runs (spin-polarised): from 13 s (16 atoms, 256 k-points, light settings) to 81 s (16 atoms, 864 k-points) on 16 vCPUs, summing to 2.0 min.", "r²SCAN relaxation (4 atoms, 686 k-points, spin-polarised, 5 steps): 7 s on 4 vCPUs (AMD EPYC).", "r²SCAN relaxation, 3 runs (spin-polarised, 5 steps): from 15 s (4 atoms, 3,456 k-points) to 44 s (8 atoms, 300 k-points) on 16 vCPUs, summing to 90 s.", "r²SCAN single point (4 atoms, 9×9×9 k-mesh, spin-polarised, light settings): 6 s on 4 vCPUs (AMD EPYC).", "HSEsol single point, 3 runs (spin-polarised): from 71 s (4 atoms, 432 k-points) to 2.7 min (8 atoms, 216 k-points) on 16 vCPUs, summing to 5.1 min.", "HSEsol single point, with its SCF unconverged, 2 runs (8 atoms, 216 k-points, spin-polarised): 46 s to 2.7 min each on 16 vCPUs.", "HSEsol relaxation, 2 runs (spin-polarised, 5 steps): 6.4 min (4 atoms, 432 k-points) and 17 min (8 atoms, 216 k-points) on 16 vCPUs.", "Together these used 9.7 vCPU-hours."]}}